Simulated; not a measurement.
{"material": "CoAl(110) on BP(110) (zinc blende structure)", "family": "metal films on covalent crystals", "design": {"metal": "CoAl(110)", "substrate": "BP(110)"}, "interface": "CoAl(110) on BP(110) (zinc blende structure)", "metal_structure": "caesium chloride", "model": "A clean film on a clean face, at 0 K. It is strained to a common cell with at least six of its atoms to a layer, and never to a smaller one or a multiple of that, even where the two lattices match, so it usually meets the face at many different sites. The work of adhesion is the work to part them, or twice the metal's surface energy if that is less. The contact angle follows from it by the Young–Dupré equation.", "method": "r²SCAN+rVV10 with PAW at 450 eV, in the DFT code. The learned potential PET-MAD searched for the face's reconstruction and the film's placing, and DFT relaxed the lowest that it found, with the ceramic's lower half held and the film's outer layers rigid. There is no dipole correction. Each material's crystal and surface energy, and an insulator's band edges, were calculated once beforehand, and aren't among this design's timed runs.", "check_against_measurements": {"summary": "This method failed its check. The work of adhesion was compared with published wetting, mostly read at second hand. Nearly all is of liquid drops, whose works were divided by 0.78, the median ratio of the liquids' measured tensions to the calculated surface energies. On 27 pairs, changes were 0.65 J/m² off, where 0.45 was allowed and predicting none gives 0.61, and the values were 0.7 J/m² too high on average, perhaps because the measured faces were oxidised. Changes of metal on one crystal were 0.44 off, against 0.70, and changes of crystal 0.92, against 0.36. The angle was not scored, and the height and the barrier are unchecked. Only six of the listed crystals were compared, and no film of Sb, Bi or a compound.", "properties": {}}, "warnings": ["The film is perfectly ordered, and none of its elements is let gather at a face. Its contact angle is only formal."], "work_of_adhesion_J_per_m2": 2.75, "work_to_part_J_per_m2": 2.75, "work_to_part_before_sides_relax_J_per_m2": 4.03, "work_to_part_by_PET_MAD_J_per_m2": 2.35, "given_back_as_sides_relax_J_per_m2": {"film": 0.29, "ceramic": 0.99}, "contact_angle_degrees": 88, "metal_surface_energy_J_per_m2": 2.67, "ceramic_surface_energy_mean_of_both_faces_J_per_m2": 2.31, "first_layer_above_highest_ceramic_atom_angstrom": 1.8, "first_layer_to_nearest_ceramic_atom": {"Al–B": {"least_angstrom": 2.2, "mean_angstrom": 2.68, "film_atoms": 4, "film_atoms_near_the_least": 2, "near_means_within_angstrom": 0.35}, "Al–P": {"least_angstrom": 2.41, "mean_angstrom": 2.59, "film_atoms": 4, "film_atoms_near_the_least": 3, "near_means_within_angstrom": 0.35}, "Co–B": {"least_angstrom": 2.06, "mean_angstrom": 2.51, "film_atoms": 4, "film_atoms_near_the_least": 2, "near_means_within_angstrom": 0.35}, "Co–P": {"least_angstrom": 2.26, "mean_angstrom": 2.3, "film_atoms": 4, "film_atoms_near_the_least": 4, "near_means_within_angstrom": 0.35}}, "in_the_top_angstrom_of_a_cell_of_the_bare_face": "1 P and 1 B", "area_angstrom2": 43.5, "film_principal_strains": [-0.0155, -0.0155], "angle_as_laid_between_film_shortest_in_plane_bond_and_face_shortest_repeat_degrees": 0.0, "k_mesh": [5, 3, 1], "electron_barrier_with_HSE06_edges_eV": 1.13, "ceramic_HSE06_gap_on_its_mesh_eV": 1.99, "barrier_range_over_the_middle_atoms_eV": 0.23, "barrier_definition": "The bulk's HSE06 conduction edge, lined up on the electrostatic potential at the slab's middle atoms, less the slab's r²SCAN+rVV10 Fermi level. The range is the span of those atoms' line-ups. That span is between single sites of a thin, relaxed slab, and isn't the mean's error. In 173 test designs the innermost atoms alone moved the mean by at most about 0.25 eV.", "bulk_HSE06_and_r2SCAN_edges_seconds_on_16_CPUs": 7, "crystals": ["CoAl is indexed in Pm-3m, with a = 2.818 Å, as DFT relaxed it. It started from the Materials Project's entry mp-284, which PET-MAD relaxed first."], "structure_relaxed_by_PET_MAD": {"cell_angstrom": [[3.203, 4.53, 0.0], [-6.406, 4.53, 0.0], [0.0, 0.0, 27.108]], "elements": ["B", "B", "B", "P", "P", "P", "B", "B", "B", "P", "P", "P", "B", "B", "B", "P", "P", "P", "B", "B", "B", "P", "P", "P", "B", "B", "B", "P", "P", "P", "B", "B", "B", "P", "P", "P", "Al", "Al", "Al", "Al", "Co", "Co", "Co", "Co", "Al", "Al", "Al", "Al", "Co", "Co", "Co", "Co", "Al", "Al", "Al", "Al", "Co", "Co", "Co", "Co", "Al", "Al", "Al", "Al", "Co", "Co", "Co", "Co"], "positions_angstrom": [[-1.601, 6.545, 5.973], [-4.804, 6.545, 5.973], [-1.601, 2.015, 5.973], [-3.203, 5.601, 5.5], [0.0, 1.071, 5.5], [0.0, 5.601, 5.5], [-3.203, 4.529, 7.23], [-3.203, 9.059, 7.23], [0.0, 4.529, 7.23], [-4.805, 3.426, 7.231], [1.602, 3.426, 7.231], [-1.601, 3.426, 7.231], [-1.602, 6.795, 8.842], [1.602, 2.265, 8.842], [-1.602, 2.265, 8.842], [-3.203, 5.662, 8.842], [0.0, 1.132, 8.842], [0.0, 5.662, 8.842], [-3.216, 4.532, 10.458], [-0.004, 0.007, 10.468], [0.015, 4.523, 10.419], [-4.817, 3.406, 10.42], [1.6, 3.393, 10.464], [-1.592, 3.402, 10.456], [-1.604, 6.744, 11.942], [-4.822, 6.803, 12.087], [-1.588, 2.234, 12.054], [-3.235, 5.681, 12.08], [0.011, 1.092, 12.142], [0.013, 5.689, 11.974], [-3.241, 4.509, 13.614], [-3.139, 8.948, 13.736], [-0.052, 4.616, 13.496], [-1.516, 7.752, 13.568], [1.483, 3.384, 13.807], [-1.622, 3.521, 13.568], [-4.698, 11.095, 15.568], [-7.959, 13.47, 15.646], [-6.356, 8.895, 15.671], [-9.523, 11.076, 15.567], [-7.181, 11.119, 15.463], [-3.909, 8.883, 15.648], [-5.586, 13.334, 15.574], [-2.268, 11.198, 15.632], [-6.362, 12.252, 17.586], [-3.14, 10.014, 17.629], [-7.957, 10.004, 17.588], [-4.744, 7.736, 17.635], [-5.551, 10.01, 17.617], [-8.75, 12.264, 17.616], [-3.96, 12.271, 17.617], [-7.141, 14.529, 17.632], [-4.75, 11.137, 19.616], [-7.953, 13.402, 19.616], [-6.351, 8.872, 19.616], [-9.554, 11.137, 19.616], [-7.152, 11.137, 19.616], [-3.949, 8.872, 19.616], [-5.55, 13.402, 19.616], [-2.347, 11.137, 19.616], [-6.351, 12.27, 21.608], [-3.148, 10.005, 21.608], [-7.953, 10.005, 21.608], [-4.75, 7.74, 21.608], [-5.55, 10.005, 21.608], [-8.754, 12.27, 21.608], [-3.949, 12.27, 21.608], [-7.152, 14.535, 21.608]]}, "structure_relaxed_by_DFT": {"cell_angstrom": [[3.203, 4.53, 0.0], [-6.406, 4.53, 0.0], [0.0, 0.0, 27.108]], "elements": ["B", "B", "B", "P", "P", "P", "B", "B", "B", "P", "P", "P", "B", "B", "B", "P", "P", "P", "B", "B", "B", "P", "P", "P", "B", "B", "B", "P", "P", "P", "B", "B", "B", "P", "P", "P", "Al", "Al", "Al", "Al", "Co", "Co", "Co", "Co", "Al", "Al", "Al", "Al", "Co", "Co", "Co", "Co", "Al", "Al", "Al", "Al", "Co", "Co", "Co", "Co", "Al", "Al", "Al", "Al", "Co", "Co", "Co", "Co"], "positions_angstrom": [[-1.601, 6.545, 5.973], [-4.804, 6.545, 5.973], [-1.601, 2.015, 5.973], [-3.203, 5.601, 5.5], [0.0, 1.071, 5.5], [0.0, 5.601, 5.5], [-3.203, 4.529, 7.23], [-3.203, 9.059, 7.23], [0.0, 4.529, 7.23], [-4.805, 3.426, 7.231], [1.602, 3.426, 7.231], [-1.601, 3.426, 7.231], [-1.602, 6.795, 8.842], [1.602, 2.265, 8.842], [-1.602, 2.265, 8.842], [-3.203, 5.662, 8.842], [0.0, 1.132, 8.842], [0.0, 5.662, 8.842], [-3.216, 4.537, 10.459], [-0.004, 0.015, 10.47], [0.012, 4.529, 10.42], [-4.818, 3.417, 10.413], [1.6, 3.402, 10.464], [-1.59, 3.408, 10.455], [-1.608, 6.756, 11.926], [-4.825, 6.817, 12.088], [-1.583, 2.242, 12.048], [-3.231, 5.694, 12.069], [0.014, 1.097, 12.142], [0.011, 5.706, 11.969], [-3.225, 4.511, 13.598], [-3.127, 8.952, 13.729], [-0.056, 4.65, 13.51], [-1.5, 7.769, 13.546], [1.481, 3.412, 13.79], [-1.609, 3.529, 13.553], [-4.681, 11.073, 15.562], [-7.96, 13.452, 15.661], [-6.342, 8.877, 15.69], [-9.521, 11.05, 15.571], [-7.173, 11.098, 15.42], [-3.901, 8.852, 15.634], [-5.582, 13.31, 15.555], [-2.254, 11.193, 15.603], [-6.357, 12.232, 17.576], [-3.134, 9.999, 17.61], [-7.947, 9.986, 17.58], [-4.738, 7.718, 17.626], [-5.548, 10.001, 17.604], [-8.741, 12.237, 17.6], [-3.961, 12.253, 17.602], [-7.129, 14.507, 17.619], [-4.744, 11.122, 19.611], [-7.947, 13.386, 19.611], [-6.345, 8.856, 19.611], [-9.549, 11.122, 19.611], [-7.146, 11.122, 19.611], [-3.943, 8.856, 19.611], [-5.545, 13.386, 19.611], [-2.342, 11.122, 19.611], [-6.345, 12.254, 21.604], [-3.142, 9.989, 21.604], [-7.947, 9.989, 21.604], [-4.744, 7.724, 21.604], [-5.545, 9.989, 21.604], [-8.748, 12.254, 21.604], [-3.943, 12.254, 21.604], [-7.146, 14.519, 21.604]]}, "run_times": ["search of a film's placings with PET-MAD (68 atoms): 49 s on 16 vCPUs (AMD EPYC).", "r²SCAN+rVV10 relaxation of a slab, 5 runs (32 to 68 atoms): 37 to 193 s each on 16 vCPUs (Intel Xeon).", "r²SCAN+rVV10 levels of a slab (68 atoms): 45 s on 16 vCPUs (Intel Xeon)."]}